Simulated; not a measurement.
{"formula": "Ba2MgBi2", "space_group": "Ibam", "property": "refractive index and optical absorption", "method": {"name": "r²SCAN+rVV10 by independent particles, moved to HSE06's gap, without excitons, local fields, phonons or spin–orbit coupling", "program": "dft", "known_error": "In our test on PbTe, whose gap spin–orbit coupling nearly closes, this method falsely made it a solar cell of 28% efficiency."}, "notes": ["If p, d or f levels of Bi form a band edge, spin–orbit coupling mixes them, which can shrink the spread between polarisations.", "The onsets share the error of HSE06's gap. In our tests on 56 compounds of Tl, Pb or Bi, HSE06 without spin–orbit coupling missed the measured gap by 0.5 eV on average, and was usually too wide.", "Coordinates of k are in the reciprocal axes of the conventional cell.", "The remaining notes are on the crystal's structure and ground state.", "The ground state's two gaps alone don't show whether spin–orbit coupling has inverted the bands.", "Without spin–orbit coupling, the gap in r²SCAN+rVV10 of a compound of Pb, Bi or Po can be far wider than the real one, as it is in PbTe and Bi₂Te₃.", "With spin–orbit coupling a gap in r²SCAN+rVV10 is usually too narrow, unless the bands are inverted, so it needn't be nearer the real one than the gap without."], "caution": "Some of these results are doubtful; see the notes after them.", "values": {"refractive_index_at_long_wavelengths": 3.18, "electronic_permittivity": 10.1, "refractive_index_at_589_nm": 4.03, "refractive_index_at_589_nm_by_polarisation": {"along a": 4.09, "along b": 4.19, "along c": 3.82}, "birefringence_at_long_wavelengths": 0.146, "birefringence_at_589_nm": 0.375, "abbe_number": null, "onset_of_direct_absorption_at_1_per_μm_eV": 1.17, "onset_above_band_gap_eV": 0.12, "onset_of_direct_absorption_at_10_per_μm_eV": 1.83, "direct_absorption_at_589_nm_per_μm": 19, "efficiency_of_an_ideal_solar_cell_0.5_μm_thick_by_direct_absorption_percent": 28.8}, "structure": {"cell": {"a": 7.52, "b": 14.541, "c": 7.16}, "sites": [["Ba", "8j", 0.191, 0.3597, 0], ["Mg", "4a", 0, 0, 0.25], ["Bi", "8j", 0.2161, 0.1145, 0]], "relaxed_in": "r²SCAN+rVV10", "starting_structure": "a guess, made by putting other elements into another crystal's structure, and relaxing or resizing it with learned potentials"}, "ground_state": {"method": "r²SCAN+rVV10", "program": "dft", "energy_above_hull_meV_per_atom": 0, "magnetic_order": "none"}, "notes_on_the_results": {"notes": ["Spin–orbit coupling takes much of HSE06's gap, so this spectrum, which lacks it, may be far from the real one.", "Every transition is moved up by 0.22 eV, which makes the least direct gap 1.06 eV, as in HSE06. That is also its band gap.", "The transition across r²SCAN+rVV10's least direct gap, at the zone-boundary point k = (0, 1, 0), is allowed: its Kane energy 2|p|²/m is 1.13 eV, as a mean over polarisations (0.00 along a, 0.00 along b and 3.4 along c).", "Some polarisation reaches 1 per μm at 1.07 eV, and at 1.37 eV all of them do, a spread of 0.29 eV. By axis, it is first reached at 1.35 eV along a, 1.37 eV along b and 1.07 eV along c.", "Up to 8 eV, the mean ε₂, smoothed by 0.1 eV, has a peak of 14 at 3.8 eV.", "Light of 589 nm lies above the direct gap, so the index there is the real part of a complex one, which we haven't tested and which can change fast with the wavelength. The mean index doesn't rise from 656 nm to 486, where it is 3.98 and 3.63, so it has no Abbe number.", "Sunlight (AM1.5G) offers 45.3 mA/cm² above the band gap of 1.06 eV, of which a film 500 nm thick on a mirror, with no reflection at its front, absorbs 40.9. With only the radiative loss of a perfect absorber with that gap, a film's efficiency would be 28.8%.", "Spin–orbit coupling, which is left out, narrows the least direct gap by 0.34 eV, and may move the onsets by as much. A solar cell's efficiency could be far from this one.", "Spin–orbit coupling may invert these bands, which would make this spectrum's edge false."]}, "run_times": {"this_property": ["HSE06 single point with band energies (10 atoms, 48 k-points, bands at 5 k-points): 32 s on 16 vCPUs (AMD EPYC).", "r²SCAN+rVV10 single point with independent-particle optics (10 atoms, 96 k-points, 48-point k-mesh for the optics, 146 bands, k·p interpolation between the k-points): 96 s on 4 vCPUs (AMD EPYC).", "r²SCAN+rVV10 single point with independent-particle optics (10 atoms, 96 k-points, 1 k-point for the optics, 38 empty bands): 48 s on 4 vCPUs (AMD EPYC).", "Together these used 18 vCPU-minutes."]}}